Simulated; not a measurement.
{"series": "Quadrupole couplings: pairs of H in oxygen vacancies in amorphous In–Ga–Zn oxide (In:Ga:Zn = 2:1:3)", "what_changes": "the site", "about": "These values are gathered from the members' own records, and the series may have further members that aren't given here. A pair of members is compared in the methods that have both. The methods disagree on it if two put it in opposite orders, each by more than any stated margin, and it's otherwise too close to tell if one is within that margin. Signs are counted likewise. A percentage is null where the mean size is within the margin. Agreement between methods doesn't show that they're right.", "quantities": [{"quantity": "the size of ²H's C_Q at an H on metal at charge +2, in MHz", "methods_and_checks": ["Plane-wave PAW DFT in VASP 6.6.1, with the potentials In_d, Ga_d_GW, Zn, O and H, at 450 eV, in a periodic amorphous cell of about 72 metal atoms, made self-consistent at the one k-point (¼, ¼, ¼). Each run begins with a rough one in PBEsol, which in a charged cell gives a BRMIX warning, as it starts from neutral atoms. Every run is a single point at a structure that r²SCAN relaxed in our DFT code, in a cell that a learned potential had quenched. A defect's structure is a minimum from a search about one site. It needn't be the lowest there, nor its charge the stable one. The cell has one defect for about 100 O, and a uniform background cancels any charge. Its O are matched to the perfect film's by the least movement, which also names any vacant site, and a distance from the defect is from the nearest of that site and its H. r²SCAN and LAK are meta-GGAs, and HSE06 is a screened hybrid. A quadrupole coupling, as NMR sees it, is C_Q = eQV_zz/h, where V_zz is the largest principal value in size of the electric field gradient at the nucleus, with the atoms at rest and no spin. η is that tensor's asymmetry, from 0 to 1, and near 1 the sign of C_Q means little. Q is 2.85783 for ²H, −25.58 for ¹⁷O, 772 for ¹¹⁵In, 107 for ⁷¹Ga and 122 for ⁶⁷Zn, in mb (Pyykkö, Mol. Phys. 116, 1328, 2018), the last good to 8%. The cores are frozen, so their polarisation is left out. The atoms described are any H, any hydroxyl's O, the nearest metal to any H on metal and, where electrons are trapped, the nearby metal or pair of metals whose spheres gain most s electrons in r²SCAN. Beside an H, those must also match the metals that hold the electrons in our DFT code. If that leaves no O or no metal, the most changed one is added, which is that within 4 Å whose 1s level the defect moves most, up or down. In, Ga and Zn count as bonded to O within 2.65, 2.35 and 2.5 Å, and to H within 2.45, 2.2 and 2.25, and H to O within 1.3. Against PySCF's r²SCAN with all electrons in 11 small molecules, the gradients at In, Ga and Zn were on average 10 to 12% too small with the usual potentials, and 2 to 4% with semicore ones, which free the next s and p shells. With either they were about 4% too small at O, and 3% too large at H. In four cells of amorphous InGaZnO₄, semicore potentials raised In's by 10%, Ga's by 9% and Zn's by 4%. No value here is corrected for that. In five defects' cells with the usual potentials, a cutoff of 600 eV or four k-points moved an element's in r²SCAN by under 1% on average. No larger cell was tried, and no second code has repeated a film. Against seven measured couplings of Zn, Ga and O in crystalline oxides and hydroxides, r²SCAN's median miss was 20%, which misses our bar of 15%, LAK's 20% and HSE06's 18%. r²SCAN's were 20 to 26% too small at three Ga, 43% at the one Zn, and up to 17% too large at three O. With semicore potentials, which we tried afterwards, its median miss was 18%. We found none at In or H, or in a film."], "members": [{"member": "cell 1, site 143, H 161 (InZn)", "r²SCAN": 0.063, "LAK": 0.065, "HSE06": 0.064}, {"member": "cell 2, site 155, H 161 (InGa)", "r²SCAN": 0.065, "LAK": 0.068, "HSE06": 0.068}, {"member": "cell 3, site 135, H 161 (In2)", "note": "Its form leaves a lasting rearrangement of the film.", "r²SCAN": 0.051, "LAK": 0.054, "HSE06": 0.053}, {"member": "cell 4, site 109, H 161 (Zn2)", "r²SCAN": 0.057, "LAK": 0.059, "HSE06": 0.059}, {"member": "cell 5, site 154, H 161 (In2)", "r²SCAN": 0.056, "LAK": 0.058, "HSE06": 0.058}, {"member": "cell 6, site 119, H 161 (In2)", "r²SCAN": 0.049, "LAK": 0.051, "HSE06": 0.049}, {"member": "cell 7, site 161, H 161 (In2)", "r²SCAN": 0.028, "LAK": 0.029, "HSE06": 0.029}], "agreement": {"margin": 0.002, "all methods": {"on_each_member's_sign": {"agree": 7, "disagree": 0}, "on_each_pair's_order": {"agree": 18, "disagree": 0, "too_close_to_tell": 3}}, "LAK against r²SCAN": {"on_each_member's_sign": {"agree": 7, "disagree": 0}, "on_each_pair's_order": {"agree": 18, "disagree": 0, "too_close_to_tell": 3}, "mean_difference": 0.00214, "mean_absolute_difference_as_percent_of_the_mean_size": 4.1, "mean_absolute_difference_in_changes_between_members_as_percent_of_their_mean_size": 5.5}, "HSE06 against r²SCAN": {"on_each_member's_sign": {"agree": 7, "disagree": 0}, "on_each_pair's_order": {"agree": 18, "disagree": 0, "too_close_to_tell": 3}, "mean_difference": 0.00157, "mean_absolute_difference_as_percent_of_the_mean_size": 3.0, "mean_absolute_difference_in_changes_between_members_as_percent_of_their_mean_size": 8.3}}}, {"quantity": "the size of ²H's C_Q at an H on metal at charge 0, in MHz", "methods_and_checks": ["Plane-wave PAW DFT in VASP 6.6.1, with the potentials In_d, Ga_d_GW, Zn, O and H, at 450 eV, in a periodic amorphous cell of about 72 metal atoms, made self-consistent at the one k-point (¼, ¼, ¼). Each run begins with a rough one in PBEsol, which in a charged cell gives a BRMIX warning, as it starts from neutral atoms. Every run is a single point at a structure that r²SCAN relaxed in our DFT code, in a cell that a learned potential had quenched. A defect's structure is a minimum from a search about one site. It needn't be the lowest there, nor its charge the stable one. The cell has one defect for about 100 O, and a uniform background cancels any charge. Its O are matched to the perfect film's by the least movement, which also names any vacant site, and a distance from the defect is from the nearest of that site and its H. r²SCAN and LAK are meta-GGAs, and HSE06 is a screened hybrid. A quadrupole coupling, as NMR sees it, is C_Q = eQV_zz/h, where V_zz is the largest principal value in size of the electric field gradient at the nucleus, with the atoms at rest and no spin. η is that tensor's asymmetry, from 0 to 1, and near 1 the sign of C_Q means little. Q is 2.85783 for ²H, −25.58 for ¹⁷O, 772 for ¹¹⁵In, 107 for ⁷¹Ga and 122 for ⁶⁷Zn, in mb (Pyykkö, Mol. Phys. 116, 1328, 2018), the last good to 8%. The cores are frozen, so their polarisation is left out. The atoms described are any H, any hydroxyl's O, the nearest metal to any H on metal and, where electrons are trapped, the nearby metal or pair of metals whose spheres gain most s electrons in r²SCAN. Beside an H, those must also match the metals that hold the electrons in our DFT code. If that leaves no O or no metal, the most changed one is added, which is that within 4 Å whose 1s level the defect moves most, up or down. In, Ga and Zn count as bonded to O within 2.65, 2.35 and 2.5 Å, and to H within 2.45, 2.2 and 2.25, and H to O within 1.3. Against PySCF's r²SCAN with all electrons in 11 small molecules, the gradients at In, Ga and Zn were on average 10 to 12% too small with the usual potentials, and 2 to 4% with semicore ones, which free the next s and p shells. With either they were about 4% too small at O, and 3% too large at H. In four cells of amorphous InGaZnO₄, semicore potentials raised In's by 10%, Ga's by 9% and Zn's by 4%. No value here is corrected for that. In five defects' cells with the usual potentials, a cutoff of 600 eV or four k-points moved an element's in r²SCAN by under 1% on average. No larger cell was tried, and no second code has repeated a film. Against seven measured couplings of Zn, Ga and O in crystalline oxides and hydroxides, r²SCAN's median miss was 20%, which misses our bar of 15%, LAK's 20% and HSE06's 18%. r²SCAN's were 20 to 26% too small at three Ga, 43% at the one Zn, and up to 17% too large at three O. With semicore potentials, which we tried afterwards, its median miss was 18%. We found none at In or H, or in a film."], "members": [{"member": "cell 1, site 143, H 161 (Zn2)", "r²SCAN": 0.074, "LAK": 0.077, "HSE06": 0.076}, {"member": "cell 1, site 143, H 162 (In2)", "r²SCAN": 0.033, "LAK": 0.034, "HSE06": 0.034}, {"member": "cell 2, site 155, H 161 (Zn2)", "r²SCAN": 0.081, "LAK": 0.082, "HSE06": 0.084}, {"member": "cell 2, site 155, H 162 (InGa)", "r²SCAN": 0.089, "LAK": 0.092, "HSE06": 0.091}, {"member": "cell 3, site 135, H 161 (In2)", "r²SCAN": 0.061, "LAK": 0.063, "HSE06": 0.063}, {"member": "cell 3, site 135, H 162 (In)", "r²SCAN": 0.057, "LAK": 0.059, "HSE06": 0.057}, {"member": "cell 4, site 109, H 161 (InZn)", "r²SCAN": 0.056, "LAK": 0.059, "HSE06": 0.057}, {"member": "cell 4, site 109, H 162 (Zn2)", "r²SCAN": 0.055, "LAK": 0.056, "HSE06": 0.056}, {"member": "cell 5, site 154, H 161 (In2)", "r²SCAN": 0.056, "LAK": 0.059, "HSE06": 0.058}, {"member": "cell 5, site 154, H 162 (Zn)", "r²SCAN": 0.068, "LAK": 0.071, "HSE06": 0.069}, {"member": "cell 6, site 119, H 161 (InZn)", "r²SCAN": 0.062, "LAK": 0.064, "HSE06": 0.064}, {"member": "cell 6, site 119, H 162 (InZn)", "r²SCAN": 0.042, "LAK": 0.044, "HSE06": 0.043}, {"member": "cell 7, site 161, H 161 (Zn2)", "r²SCAN": 0.051, "LAK": 0.052, "HSE06": 0.052}, {"member": "cell 7, site 161, H 162 (In2)", "r²SCAN": 0.037, "LAK": 0.039, "HSE06": 0.039}], "agreement": {"margin": 0.002, "all methods": {"on_each_member's_sign": {"agree": 14, "disagree": 0}, "on_each_pair's_order": {"agree": 84, "disagree": 0, "too_close_to_tell": 7}}, "LAK against r²SCAN": {"on_each_member's_sign": {"agree": 14, "disagree": 0}, "on_each_pair's_order": {"agree": 84, "disagree": 0, "too_close_to_tell": 7}, "mean_difference": 0.00207, "mean_absolute_difference_as_percent_of_the_mean_size": 3.5, "mean_absolute_difference_in_changes_between_members_as_percent_of_their_mean_size": 5.1}, "HSE06 against r²SCAN": {"on_each_member's_sign": {"agree": 14, "disagree": 0}, "on_each_pair's_order": {"agree": 84, "disagree": 0, "too_close_to_tell": 7}, "mean_difference": 0.0015, "mean_absolute_difference_as_percent_of_the_mean_size": 2.6, "mean_absolute_difference_in_changes_between_members_as_percent_of_their_mean_size": 4.5}}}, {"quantity": "the size of ²H's C_Q at a hydroxyl's H at charge +2, in MHz", "methods_and_checks": ["Plane-wave PAW DFT in VASP 6.6.1, with the potentials In_d, Ga_d_GW, Zn, O and H, at 450 eV, in a periodic amorphous cell of about 72 metal atoms, made self-consistent at the one k-point (¼, ¼, ¼). Each run begins with a rough one in PBEsol, which in a charged cell gives a BRMIX warning, as it starts from neutral atoms. Every run is a single point at a structure that r²SCAN relaxed in our DFT code, in a cell that a learned potential had quenched. A defect's structure is a minimum from a search about one site. It needn't be the lowest there, nor its charge the stable one. The cell has one defect for about 100 O, and a uniform background cancels any charge. Its O are matched to the perfect film's by the least movement, which also names any vacant site, and a distance from the defect is from the nearest of that site and its H. r²SCAN and LAK are meta-GGAs, and HSE06 is a screened hybrid. A quadrupole coupling, as NMR sees it, is C_Q = eQV_zz/h, where V_zz is the largest principal value in size of the electric field gradient at the nucleus, with the atoms at rest and no spin. η is that tensor's asymmetry, from 0 to 1, and near 1 the sign of C_Q means little. Q is 2.85783 for ²H, −25.58 for ¹⁷O, 772 for ¹¹⁵In, 107 for ⁷¹Ga and 122 for ⁶⁷Zn, in mb (Pyykkö, Mol. Phys. 116, 1328, 2018), the last good to 8%. The cores are frozen, so their polarisation is left out. The atoms described are any H, any hydroxyl's O, the nearest metal to any H on metal and, where electrons are trapped, the nearby metal or pair of metals whose spheres gain most s electrons in r²SCAN. Beside an H, those must also match the metals that hold the electrons in our DFT code. If that leaves no O or no metal, the most changed one is added, which is that within 4 Å whose 1s level the defect moves most, up or down. In, Ga and Zn count as bonded to O within 2.65, 2.35 and 2.5 Å, and to H within 2.45, 2.2 and 2.25, and H to O within 1.3. Against PySCF's r²SCAN with all electrons in 11 small molecules, the gradients at In, Ga and Zn were on average 10 to 12% too small with the usual potentials, and 2 to 4% with semicore ones, which free the next s and p shells. With either they were about 4% too small at O, and 3% too large at H. In four cells of amorphous InGaZnO₄, semicore potentials raised In's by 10%, Ga's by 9% and Zn's by 4%. No value here is corrected for that. In five defects' cells with the usual potentials, a cutoff of 600 eV or four k-points moved an element's in r²SCAN by under 1% on average. No larger cell was tried, and no second code has repeated a film. Against seven measured couplings of Zn, Ga and O in crystalline oxides and hydroxides, r²SCAN's median miss was 20%, which misses our bar of 15%, LAK's 20% and HSE06's 18%. r²SCAN's were 20 to 26% too small at three Ga, 43% at the one Zn, and up to 17% too large at three O. With semicore potentials, which we tried afterwards, its median miss was 18%. We found none at In or H, or in a film."], "members": [{"member": "cell 1, site 143, H 162 (InZn2)", "r²SCAN": 0.155, "LAK": 0.149, "HSE06": 0.155}, {"member": "cell 2, site 155, H 162 (In2Zn)", "r²SCAN": 0.249, "LAK": 0.247, "HSE06": 0.252}, {"member": "cell 3, site 135, H 162 (Zn2)", "note": "Its form leaves a lasting rearrangement of the film.", "r²SCAN": 0.282, "LAK": 0.282, "HSE06": 0.284}, {"member": "cell 4, site 109, H 162 (InGa)", "r²SCAN": 0.2, "LAK": 0.198, "HSE06": 0.2}, {"member": "cell 5, site 154, H 162 (InZn2)", "r²SCAN": 0.3, "LAK": 0.301, "HSE06": 0.302}, {"member": "cell 6, site 119, H 162 (InZn2)", "r²SCAN": 0.12, "LAK": 0.114, "HSE06": 0.119}, {"member": "cell 7, site 161, H 162 (InZn2)", "r²SCAN": 0.202, "LAK": 0.2, "HSE06": 0.202}], "agreement": {"margin": 0.002, "all methods": {"on_each_member's_sign": {"agree": 7, "disagree": 0}, "on_each_pair's_order": {"agree": 20, "disagree": 0, "too_close_to_tell": 1}}, "LAK against r²SCAN": {"on_each_member's_sign": {"agree": 7, "disagree": 0}, "on_each_pair's_order": {"agree": 20, "disagree": 0, "too_close_to_tell": 1}, "mean_difference": -0.00243, "mean_absolute_difference_as_percent_of_the_mean_size": 1.3, "mean_absolute_difference_in_changes_between_members_as_percent_of_their_mean_size": 3.9}, "HSE06 against r²SCAN": {"on_each_member's_sign": {"agree": 7, "disagree": 0}, "on_each_pair's_order": {"agree": 20, "disagree": 0, "too_close_to_tell": 1}, "mean_difference": 0.000857, "mean_absolute_difference_as_percent_of_the_mean_size": 0.5, "mean_absolute_difference_in_changes_between_members_as_percent_of_their_mean_size": 2.1}}}, {"quantity": "the size of ¹¹⁵In's C_Q at the nearest metal to an H on metal at charge 0, in MHz", "methods_and_checks": ["Plane-wave PAW DFT in VASP 6.6.1, with the potentials In_d, Ga_d_GW, Zn, O and H, at 450 eV, in a periodic amorphous cell of about 72 metal atoms, made self-consistent at the one k-point (¼, ¼, ¼). Each run begins with a rough one in PBEsol, which in a charged cell gives a BRMIX warning, as it starts from neutral atoms. Every run is a single point at a structure that r²SCAN relaxed in our DFT code, in a cell that a learned potential had quenched. A defect's structure is a minimum from a search about one site. It needn't be the lowest there, nor its charge the stable one. The cell has one defect for about 100 O, and a uniform background cancels any charge. Its O are matched to the perfect film's by the least movement, which also names any vacant site, and a distance from the defect is from the nearest of that site and its H. r²SCAN and LAK are meta-GGAs, and HSE06 is a screened hybrid. A quadrupole coupling, as NMR sees it, is C_Q = eQV_zz/h, where V_zz is the largest principal value in size of the electric field gradient at the nucleus, with the atoms at rest and no spin. η is that tensor's asymmetry, from 0 to 1, and near 1 the sign of C_Q means little. Q is 2.85783 for ²H, −25.58 for ¹⁷O, 772 for ¹¹⁵In, 107 for ⁷¹Ga and 122 for ⁶⁷Zn, in mb (Pyykkö, Mol. Phys. 116, 1328, 2018), the last good to 8%. The cores are frozen, so their polarisation is left out. The atoms described are any H, any hydroxyl's O, the nearest metal to any H on metal and, where electrons are trapped, the nearby metal or pair of metals whose spheres gain most s electrons in r²SCAN. Beside an H, those must also match the metals that hold the electrons in our DFT code. If that leaves no O or no metal, the most changed one is added, which is that within 4 Å whose 1s level the defect moves most, up or down. In, Ga and Zn count as bonded to O within 2.65, 2.35 and 2.5 Å, and to H within 2.45, 2.2 and 2.25, and H to O within 1.3. Against PySCF's r²SCAN with all electrons in 11 small molecules, the gradients at In, Ga and Zn were on average 10 to 12% too small with the usual potentials, and 2 to 4% with semicore ones, which free the next s and p shells. With either they were about 4% too small at O, and 3% too large at H. In four cells of amorphous InGaZnO₄, semicore potentials raised In's by 10%, Ga's by 9% and Zn's by 4%. No value here is corrected for that. In five defects' cells with the usual potentials, a cutoff of 600 eV or four k-points moved an element's in r²SCAN by under 1% on average. No larger cell was tried, and no second code has repeated a film. Against seven measured couplings of Zn, Ga and O in crystalline oxides and hydroxides, r²SCAN's median miss was 20%, which misses our bar of 15%, LAK's 20% and HSE06's 18%. r²SCAN's were 20 to 26% too small at three Ga, 43% at the one Zn, and up to 17% too large at three O. With semicore potentials, which we tried afterwards, its median miss was 18%. We found none at In or H, or in a film."], "members": [{"member": "cell 1, site 143, In 17 (5 O and 1 H)", "r²SCAN": 220.0, "LAK": 219.0, "HSE06": 231.0}, {"member": "cell 3, site 135, In 14 (4 O and 1 H)", "r²SCAN": 286.0, "LAK": 283.0, "HSE06": 294.0}, {"member": "cell 3, site 135, In 6 (5 O and 1 H)", "r²SCAN": 218.0, "LAK": 217.0, "HSE06": 226.0}, {"member": "cell 5, site 154, In 1 (5 O and 1 H)", "r²SCAN": 115.0, "LAK": 114.0, "HSE06": 117.0}, {"member": "cell 6, site 119, In 10 (4 O and 1 H)", "r²SCAN": 459.0, "LAK": 458.0, "HSE06": 480.0}, {"member": "cell 6, site 119, In 11 (4 O and 1 H)", "r²SCAN": 212.0, "LAK": 214.0, "HSE06": 223.0}, {"member": "cell 7, site 161, In 11 (5 O and 1 H)", "r²SCAN": 138.0, "LAK": 139.0, "HSE06": 141.0}], "agreement": {"margin": 2.0, "all methods": {"on_each_member's_sign": {"agree": 7, "disagree": 0}, "on_each_pair's_order": {"agree": 20, "disagree": 0, "too_close_to_tell": 1}}, "LAK against r²SCAN": {"on_each_member's_sign": {"agree": 7, "disagree": 0}, "on_each_pair's_order": {"agree": 20, "disagree": 0, "too_close_to_tell": 1}, "mean_difference": -0.571, "mean_absolute_difference_as_percent_of_the_mean_size": 0.6, "mean_absolute_difference_in_changes_between_members_as_percent_of_their_mean_size": 1.4}, "HSE06 against r²SCAN": {"on_each_member's_sign": {"agree": 7, "disagree": 0}, "on_each_pair's_order": {"agree": 20, "disagree": 0, "too_close_to_tell": 1}, "mean_difference": 9.14, "mean_absolute_difference_as_percent_of_the_mean_size": 3.9, "mean_absolute_difference_in_changes_between_members_as_percent_of_their_mean_size": 5.7}}}, {"quantity": "the size of ¹⁷O's C_Q at a hydroxyl's O at charge +2, in MHz", "methods_and_checks": ["Plane-wave PAW DFT in VASP 6.6.1, with the potentials In_d, Ga_d_GW, Zn, O and H, at 450 eV, in a periodic amorphous cell of about 72 metal atoms, made self-consistent at the one k-point (¼, ¼, ¼). Each run begins with a rough one in PBEsol, which in a charged cell gives a BRMIX warning, as it starts from neutral atoms. Every run is a single point at a structure that r²SCAN relaxed in our DFT code, in a cell that a learned potential had quenched. A defect's structure is a minimum from a search about one site. It needn't be the lowest there, nor its charge the stable one. The cell has one defect for about 100 O, and a uniform background cancels any charge. Its O are matched to the perfect film's by the least movement, which also names any vacant site, and a distance from the defect is from the nearest of that site and its H. r²SCAN and LAK are meta-GGAs, and HSE06 is a screened hybrid. A quadrupole coupling, as NMR sees it, is C_Q = eQV_zz/h, where V_zz is the largest principal value in size of the electric field gradient at the nucleus, with the atoms at rest and no spin. η is that tensor's asymmetry, from 0 to 1, and near 1 the sign of C_Q means little. Q is 2.85783 for ²H, −25.58 for ¹⁷O, 772 for ¹¹⁵In, 107 for ⁷¹Ga and 122 for ⁶⁷Zn, in mb (Pyykkö, Mol. Phys. 116, 1328, 2018), the last good to 8%. The cores are frozen, so their polarisation is left out. The atoms described are any H, any hydroxyl's O, the nearest metal to any H on metal and, where electrons are trapped, the nearby metal or pair of metals whose spheres gain most s electrons in r²SCAN. Beside an H, those must also match the metals that hold the electrons in our DFT code. If that leaves no O or no metal, the most changed one is added, which is that within 4 Å whose 1s level the defect moves most, up or down. In, Ga and Zn count as bonded to O within 2.65, 2.35 and 2.5 Å, and to H within 2.45, 2.2 and 2.25, and H to O within 1.3. Against PySCF's r²SCAN with all electrons in 11 small molecules, the gradients at In, Ga and Zn were on average 10 to 12% too small with the usual potentials, and 2 to 4% with semicore ones, which free the next s and p shells. With either they were about 4% too small at O, and 3% too large at H. In four cells of amorphous InGaZnO₄, semicore potentials raised In's by 10%, Ga's by 9% and Zn's by 4%. No value here is corrected for that. In five defects' cells with the usual potentials, a cutoff of 600 eV or four k-points moved an element's in r²SCAN by under 1% on average. No larger cell was tried, and no second code has repeated a film. Against seven measured couplings of Zn, Ga and O in crystalline oxides and hydroxides, r²SCAN's median miss was 20%, which misses our bar of 15%, LAK's 20% and HSE06's 18%. r²SCAN's were 20 to 26% too small at three Ga, 43% at the one Zn, and up to 17% too large at three O. With semicore potentials, which we tried afterwards, its median miss was 18%. We found none at In or H, or in a film."], "members": [{"member": "cell 1, site 143, O 159 (InZn2)", "r²SCAN": 3.65, "LAK": 3.94, "HSE06": 3.68}, {"member": "cell 2, site 155, O 128 (In2Zn)", "r²SCAN": 5.53, "LAK": 5.89, "HSE06": 5.46}, {"member": "cell 3, site 135, O 102 (Zn2)", "note": "Its form leaves a lasting rearrangement of the film.", "r²SCAN": 6.39, "LAK": 6.78, "HSE06": 6.41}, {"member": "cell 4, site 109, O 150 (InGa)", "r²SCAN": 4.08, "LAK": 4.24, "HSE06": 4.16}, {"member": "cell 5, site 154, O 112 (InZn2)", "r²SCAN": 7.15, "LAK": 7.42, "HSE06": 7.19}, {"member": "cell 6, site 119, O 140 (InZn2)", "r²SCAN": 3.62, "LAK": 3.63, "HSE06": 3.76}, {"member": "cell 7, site 161, O 94 (InZn2)", "r²SCAN": 4.19, "LAK": 4.43, "HSE06": 4.27}], "agreement": {"margin": 0.02, "all methods": {"on_each_member's_sign": {"agree": 7, "disagree": 0}, "on_each_pair's_order": {"agree": 20, "disagree": 1}}, "LAK against r²SCAN": {"on_each_member's_sign": {"agree": 7, "disagree": 0}, "on_each_pair's_order": {"agree": 21, "disagree": 0}, "mean_difference": 0.246, "mean_absolute_difference_as_percent_of_the_mean_size": 5.0, "mean_absolute_difference_in_changes_between_members_as_percent_of_their_mean_size": 9.1}, "HSE06 against r²SCAN": {"on_each_member's_sign": {"agree": 7, "disagree": 0}, "on_each_pair's_order": {"agree": 20, "disagree": 1}, "mean_difference": 0.0457, "mean_absolute_difference_as_percent_of_the_mean_size": 1.3, "mean_absolute_difference_in_changes_between_members_as_percent_of_their_mean_size": 4.6}}}, {"quantity": "the size of ¹⁷O's C_Q at the most changed O within 4 Å at charge 0, in MHz", "methods_and_checks": ["Plane-wave PAW DFT in VASP 6.6.1, with the potentials In_d, Ga_d_GW, Zn, O and H, at 450 eV, in a periodic amorphous cell of about 72 metal atoms, made self-consistent at the one k-point (¼, ¼, ¼). Each run begins with a rough one in PBEsol, which in a charged cell gives a BRMIX warning, as it starts from neutral atoms. Every run is a single point at a structure that r²SCAN relaxed in our DFT code, in a cell that a learned potential had quenched. A defect's structure is a minimum from a search about one site. It needn't be the lowest there, nor its charge the stable one. The cell has one defect for about 100 O, and a uniform background cancels any charge. Its O are matched to the perfect film's by the least movement, which also names any vacant site, and a distance from the defect is from the nearest of that site and its H. r²SCAN and LAK are meta-GGAs, and HSE06 is a screened hybrid. A quadrupole coupling, as NMR sees it, is C_Q = eQV_zz/h, where V_zz is the largest principal value in size of the electric field gradient at the nucleus, with the atoms at rest and no spin. η is that tensor's asymmetry, from 0 to 1, and near 1 the sign of C_Q means little. Q is 2.85783 for ²H, −25.58 for ¹⁷O, 772 for ¹¹⁵In, 107 for ⁷¹Ga and 122 for ⁶⁷Zn, in mb (Pyykkö, Mol. Phys. 116, 1328, 2018), the last good to 8%. The cores are frozen, so their polarisation is left out. The atoms described are any H, any hydroxyl's O, the nearest metal to any H on metal and, where electrons are trapped, the nearby metal or pair of metals whose spheres gain most s electrons in r²SCAN. Beside an H, those must also match the metals that hold the electrons in our DFT code. If that leaves no O or no metal, the most changed one is added, which is that within 4 Å whose 1s level the defect moves most, up or down. In, Ga and Zn count as bonded to O within 2.65, 2.35 and 2.5 Å, and to H within 2.45, 2.2 and 2.25, and H to O within 1.3. Against PySCF's r²SCAN with all electrons in 11 small molecules, the gradients at In, Ga and Zn were on average 10 to 12% too small with the usual potentials, and 2 to 4% with semicore ones, which free the next s and p shells. With either they were about 4% too small at O, and 3% too large at H. In four cells of amorphous InGaZnO₄, semicore potentials raised In's by 10%, Ga's by 9% and Zn's by 4%. No value here is corrected for that. In five defects' cells with the usual potentials, a cutoff of 600 eV or four k-points moved an element's in r²SCAN by under 1% on average. No larger cell was tried, and no second code has repeated a film. Against seven measured couplings of Zn, Ga and O in crystalline oxides and hydroxides, r²SCAN's median miss was 20%, which misses our bar of 15%, LAK's 20% and HSE06's 18%. r²SCAN's were 20 to 26% too small at three Ga, 43% at the one Zn, and up to 17% too large at three O. With semicore potentials, which we tried afterwards, its median miss was 18%. We found none at In or H, or in a film."], "members": [{"member": "cell 1, site 143, O 85 (GaZn3)", "r²SCAN": 3.33, "LAK": 3.21, "HSE06": 3.45}, {"member": "cell 2, site 155, O 78 (InGaZn2)", "r²SCAN": 3.48, "LAK": 3.36, "HSE06": 3.57}, {"member": "cell 3, site 135, O 136 (In2Zn2)", "r²SCAN": 3.4, "LAK": 3.2, "HSE06": 3.59}, {"member": "cell 4, site 109, O 150 (InGaZn)", "r²SCAN": 4.25, "LAK": 3.94, "HSE06": 4.49}, {"member": "cell 5, site 154, O 137 (In3Zn)", "r²SCAN": 3.39, "LAK": 3.25, "HSE06": 3.59}, {"member": "cell 6, site 119, O 92 (InZn3)", "r²SCAN": 2.15, "LAK": 1.97, "HSE06": 2.26}, {"member": "cell 7, site 161, O 100 (Zn4)", "r²SCAN": 1.27, "LAK": 1.22, "HSE06": 1.31}], "agreement": {"margin": 0.02, "all methods": {"on_each_member's_sign": {"agree": 7, "disagree": 0}, "on_each_pair's_order": {"agree": 17, "disagree": 0, "too_close_to_tell": 4}}, "LAK against r²SCAN": {"on_each_member's_sign": {"agree": 7, "disagree": 0}, "on_each_pair's_order": {"agree": 19, "disagree": 0, "too_close_to_tell": 2}, "mean_difference": -0.16, "mean_absolute_difference_as_percent_of_the_mean_size": 5.3, "mean_absolute_difference_in_changes_between_members_as_percent_of_their_mean_size": 8.6}, "HSE06 against r²SCAN": {"on_each_member's_sign": {"agree": 7, "disagree": 0}, "on_each_pair's_order": {"agree": 18, "disagree": 0, "too_close_to_tell": 3}, "mean_difference": 0.141, "mean_absolute_difference_as_percent_of_the_mean_size": 4.7, "mean_absolute_difference_in_changes_between_members_as_percent_of_their_mean_size": 7.7}}}, {"quantity": "the size of ⁶⁷Zn's C_Q at the nearest metal to an H on metal at charge 0, in MHz", "methods_and_checks": ["Plane-wave PAW DFT in VASP 6.6.1, with the potentials In_d, Ga_d_GW, Zn, O and H, at 450 eV, in a periodic amorphous cell of about 72 metal atoms, made self-consistent at the one k-point (¼, ¼, ¼). Each run begins with a rough one in PBEsol, which in a charged cell gives a BRMIX warning, as it starts from neutral atoms. Every run is a single point at a structure that r²SCAN relaxed in our DFT code, in a cell that a learned potential had quenched. A defect's structure is a minimum from a search about one site. It needn't be the lowest there, nor its charge the stable one. The cell has one defect for about 100 O, and a uniform background cancels any charge. Its O are matched to the perfect film's by the least movement, which also names any vacant site, and a distance from the defect is from the nearest of that site and its H. r²SCAN and LAK are meta-GGAs, and HSE06 is a screened hybrid. A quadrupole coupling, as NMR sees it, is C_Q = eQV_zz/h, where V_zz is the largest principal value in size of the electric field gradient at the nucleus, with the atoms at rest and no spin. η is that tensor's asymmetry, from 0 to 1, and near 1 the sign of C_Q means little. Q is 2.85783 for ²H, −25.58 for ¹⁷O, 772 for ¹¹⁵In, 107 for ⁷¹Ga and 122 for ⁶⁷Zn, in mb (Pyykkö, Mol. Phys. 116, 1328, 2018), the last good to 8%. The cores are frozen, so their polarisation is left out. The atoms described are any H, any hydroxyl's O, the nearest metal to any H on metal and, where electrons are trapped, the nearby metal or pair of metals whose spheres gain most s electrons in r²SCAN. Beside an H, those must also match the metals that hold the electrons in our DFT code. If that leaves no O or no metal, the most changed one is added, which is that within 4 Å whose 1s level the defect moves most, up or down. In, Ga and Zn count as bonded to O within 2.65, 2.35 and 2.5 Å, and to H within 2.45, 2.2 and 2.25, and H to O within 1.3. Against PySCF's r²SCAN with all electrons in 11 small molecules, the gradients at In, Ga and Zn were on average 10 to 12% too small with the usual potentials, and 2 to 4% with semicore ones, which free the next s and p shells. With either they were about 4% too small at O, and 3% too large at H. In four cells of amorphous InGaZnO₄, semicore potentials raised In's by 10%, Ga's by 9% and Zn's by 4%. No value here is corrected for that. In five defects' cells with the usual potentials, a cutoff of 600 eV or four k-points moved an element's in r²SCAN by under 1% on average. No larger cell was tried, and no second code has repeated a film. Against seven measured couplings of Zn, Ga and O in crystalline oxides and hydroxides, r²SCAN's median miss was 20%, which misses our bar of 15%, LAK's 20% and HSE06's 18%. r²SCAN's were 20 to 26% too small at three Ga, 43% at the one Zn, and up to 17% too large at three O. With semicore potentials, which we tried afterwards, its median miss was 18%. We found none at In or H, or in a film."], "members": [{"member": "cell 1, site 143, Zn 37 (2 O and 1 H)", "r²SCAN": 57.8, "LAK": 58.6, "HSE06": 58.5}, {"member": "cell 2, site 155, Zn 60 (3 O and 1 H)", "r²SCAN": 27.0, "LAK": 27.6, "HSE06": 28.2}, {"member": "cell 4, site 109, Zn 47 (3 O and 1 H)", "r²SCAN": 27.3, "LAK": 27.6, "HSE06": 28.8}, {"member": "cell 4, site 109, Zn 55 (3 O and 1 H)", "r²SCAN": 10.3, "LAK": 10.5, "HSE06": 11.1}, {"member": "cell 5, site 154, Zn 56 (3 O and 1 H)", "r²SCAN": 23.6, "LAK": 24.0, "HSE06": 25.1}, {"member": "cell 7, site 161, Zn 56 (3 O and 1 H)", "r²SCAN": 21.9, "LAK": 22.4, "HSE06": 23.1}], "agreement": {"margin": 0.2, "all methods": {"on_each_member's_sign": {"agree": 6, "disagree": 0}, "on_each_pair's_order": {"agree": 14, "disagree": 0, "too_close_to_tell": 1}}, "LAK against r²SCAN": {"on_each_member's_sign": {"agree": 6, "disagree": 0}, "on_each_pair's_order": {"agree": 14, "disagree": 0, "too_close_to_tell": 1}, "mean_difference": 0.467, "mean_absolute_difference_as_percent_of_the_mean_size": 1.7, "mean_absolute_difference_in_changes_between_members_as_percent_of_their_mean_size": 1.6}, "HSE06 against r²SCAN": {"on_each_member's_sign": {"agree": 6, "disagree": 0}, "on_each_pair's_order": {"agree": 15, "disagree": 0}, "mean_difference": 1.15, "mean_absolute_difference_as_percent_of_the_mean_size": 4.1, "mean_absolute_difference_in_changes_between_members_as_percent_of_their_mean_size": 2.4}}}, {"quantity": "the size of ⁶⁷Zn's C_Q at the nearest metal to an H on metal at charge +2, in MHz", "methods_and_checks": ["Plane-wave PAW DFT in VASP 6.6.1, with the potentials In_d, Ga_d_GW, Zn, O and H, at 450 eV, in a periodic amorphous cell of about 72 metal atoms, made self-consistent at the one k-point (¼, ¼, ¼). Each run begins with a rough one in PBEsol, which in a charged cell gives a BRMIX warning, as it starts from neutral atoms. Every run is a single point at a structure that r²SCAN relaxed in our DFT code, in a cell that a learned potential had quenched. A defect's structure is a minimum from a search about one site. It needn't be the lowest there, nor its charge the stable one. The cell has one defect for about 100 O, and a uniform background cancels any charge. Its O are matched to the perfect film's by the least movement, which also names any vacant site, and a distance from the defect is from the nearest of that site and its H. r²SCAN and LAK are meta-GGAs, and HSE06 is a screened hybrid. A quadrupole coupling, as NMR sees it, is C_Q = eQV_zz/h, where V_zz is the largest principal value in size of the electric field gradient at the nucleus, with the atoms at rest and no spin. η is that tensor's asymmetry, from 0 to 1, and near 1 the sign of C_Q means little. Q is 2.85783 for ²H, −25.58 for ¹⁷O, 772 for ¹¹⁵In, 107 for ⁷¹Ga and 122 for ⁶⁷Zn, in mb (Pyykkö, Mol. Phys. 116, 1328, 2018), the last good to 8%. The cores are frozen, so their polarisation is left out. The atoms described are any H, any hydroxyl's O, the nearest metal to any H on metal and, where electrons are trapped, the nearby metal or pair of metals whose spheres gain most s electrons in r²SCAN. Beside an H, those must also match the metals that hold the electrons in our DFT code. If that leaves no O or no metal, the most changed one is added, which is that within 4 Å whose 1s level the defect moves most, up or down. In, Ga and Zn count as bonded to O within 2.65, 2.35 and 2.5 Å, and to H within 2.45, 2.2 and 2.25, and H to O within 1.3. Against PySCF's r²SCAN with all electrons in 11 small molecules, the gradients at In, Ga and Zn were on average 10 to 12% too small with the usual potentials, and 2 to 4% with semicore ones, which free the next s and p shells. With either they were about 4% too small at O, and 3% too large at H. In four cells of amorphous InGaZnO₄, semicore potentials raised In's by 10%, Ga's by 9% and Zn's by 4%. No value here is corrected for that. In five defects' cells with the usual potentials, a cutoff of 600 eV or four k-points moved an element's in r²SCAN by under 1% on average. No larger cell was tried, and no second code has repeated a film. Against seven measured couplings of Zn, Ga and O in crystalline oxides and hydroxides, r²SCAN's median miss was 20%, which misses our bar of 15%, LAK's 20% and HSE06's 18%. r²SCAN's were 20 to 26% too small at three Ga, 43% at the one Zn, and up to 17% too large at three O. With semicore potentials, which we tried afterwards, its median miss was 18%. We found none at In or H, or in a film."], "members": [{"member": "cell 1, site 143, Zn 37 (2 O and 1 H)", "r²SCAN": 53.5, "LAK": 54.3, "HSE06": 54.4}, {"member": "cell 4, site 109, Zn 55 (3 O and 1 H)", "r²SCAN": 9.4, "LAK": 9.6, "HSE06": 10.0}], "agreement": {"margin": 0.2, "all methods": {"on_each_member's_sign": {"agree": 2, "disagree": 0}, "on_each_pair's_order": {"agree": 1, "disagree": 0}}, "LAK against r²SCAN": {"on_each_member's_sign": {"agree": 2, "disagree": 0}, "on_each_pair's_order": {"agree": 1, "disagree": 0}, "mean_difference": 0.5, "mean_absolute_difference_as_percent_of_the_mean_size": 1.6, "mean_absolute_difference_in_changes_between_members_as_percent_of_their_mean_size": 1.4}, "HSE06 against r²SCAN": {"on_each_member's_sign": {"agree": 2, "disagree": 0}, "on_each_pair's_order": {"agree": 1, "disagree": 0}, "mean_difference": 0.75, "mean_absolute_difference_as_percent_of_the_mean_size": 2.4, "mean_absolute_difference_in_changes_between_members_as_percent_of_their_mean_size": 0.7}}}, {"quantity": "the size of ¹¹⁵In's C_Q at the nearest metal to an H on metal at charge +2, in MHz", "methods_and_checks": ["Plane-wave PAW DFT in VASP 6.6.1, with the potentials In_d, Ga_d_GW, Zn, O and H, at 450 eV, in a periodic amorphous cell of about 72 metal atoms, made self-consistent at the one k-point (¼, ¼, ¼). Each run begins with a rough one in PBEsol, which in a charged cell gives a BRMIX warning, as it starts from neutral atoms. Every run is a single point at a structure that r²SCAN relaxed in our DFT code, in a cell that a learned potential had quenched. A defect's structure is a minimum from a search about one site. It needn't be the lowest there, nor its charge the stable one. The cell has one defect for about 100 O, and a uniform background cancels any charge. Its O are matched to the perfect film's by the least movement, which also names any vacant site, and a distance from the defect is from the nearest of that site and its H. r²SCAN and LAK are meta-GGAs, and HSE06 is a screened hybrid. A quadrupole coupling, as NMR sees it, is C_Q = eQV_zz/h, where V_zz is the largest principal value in size of the electric field gradient at the nucleus, with the atoms at rest and no spin. η is that tensor's asymmetry, from 0 to 1, and near 1 the sign of C_Q means little. Q is 2.85783 for ²H, −25.58 for ¹⁷O, 772 for ¹¹⁵In, 107 for ⁷¹Ga and 122 for ⁶⁷Zn, in mb (Pyykkö, Mol. Phys. 116, 1328, 2018), the last good to 8%. The cores are frozen, so their polarisation is left out. The atoms described are any H, any hydroxyl's O, the nearest metal to any H on metal and, where electrons are trapped, the nearby metal or pair of metals whose spheres gain most s electrons in r²SCAN. Beside an H, those must also match the metals that hold the electrons in our DFT code. If that leaves no O or no metal, the most changed one is added, which is that within 4 Å whose 1s level the defect moves most, up or down. In, Ga and Zn count as bonded to O within 2.65, 2.35 and 2.5 Å, and to H within 2.45, 2.2 and 2.25, and H to O within 1.3. Against PySCF's r²SCAN with all electrons in 11 small molecules, the gradients at In, Ga and Zn were on average 10 to 12% too small with the usual potentials, and 2 to 4% with semicore ones, which free the next s and p shells. With either they were about 4% too small at O, and 3% too large at H. In four cells of amorphous InGaZnO₄, semicore potentials raised In's by 10%, Ga's by 9% and Zn's by 4%. No value here is corrected for that. In five defects' cells with the usual potentials, a cutoff of 600 eV or four k-points moved an element's in r²SCAN by under 1% on average. No larger cell was tried, and no second code has repeated a film. Against seven measured couplings of Zn, Ga and O in crystalline oxides and hydroxides, r²SCAN's median miss was 20%, which misses our bar of 15%, LAK's 20% and HSE06's 18%. r²SCAN's were 20 to 26% too small at three Ga, 43% at the one Zn, and up to 17% too large at three O. With semicore potentials, which we tried afterwards, its median miss was 18%. We found none at In or H, or in a film."], "members": [{"member": "cell 3, site 135, In 6 (4 O and 1 H)", "note": "Its form leaves a lasting rearrangement of the film.", "r²SCAN": 271.0, "LAK": 269.0, "HSE06": 284.0}, {"member": "cell 5, site 154, In 1 (5 O and 1 H)", "r²SCAN": 200.0, "LAK": 200.0, "HSE06": 208.0}, {"member": "cell 6, site 119, In 10 (4 O and 1 H)", "r²SCAN": 447.0, "LAK": 446.0, "HSE06": 469.0}, {"member": "cell 7, site 161, In 11 (5 O and 1 H)", "r²SCAN": 277.0, "LAK": 275.0, "HSE06": 291.0}], "agreement": {"margin": 2.0, "all methods": {"on_each_member's_sign": {"agree": 4, "disagree": 0}, "on_each_pair's_order": {"agree": 6, "disagree": 0}}, "LAK against r²SCAN": {"on_each_member's_sign": {"agree": 4, "disagree": 0}, "on_each_pair's_order": {"agree": 6, "disagree": 0}, "mean_difference": -1.25, "mean_absolute_difference_as_percent_of_the_mean_size": 0.4, "mean_absolute_difference_in_changes_between_members_as_percent_of_their_mean_size": 0.9}, "HSE06 against r²SCAN": {"on_each_member's_sign": {"agree": 4, "disagree": 0}, "on_each_pair's_order": {"agree": 6, "disagree": 0}, "mean_difference": 14.2, "mean_absolute_difference_as_percent_of_the_mean_size": 4.8, "mean_absolute_difference_in_changes_between_members_as_percent_of_their_mean_size": 5.8}}}]}